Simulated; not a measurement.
{"material": "amorphous Be₀.₈Si₀.₂O₁.₂ on Si", "family": "amorphous insulators on silicon, germanium and other cubic channels", "design": {"channel": "Si", "host": "Be", "guest": "Si", "share": 0.2, "nitrogen": 0}, "what": "one periodic stack of amorphous Be₀.₈Si₀.₂O₁.₂ and Si(001), with two interfaces", "formula": "Be56O100Si102", "method": "A stack is periodic, with two abrupt interfaces on Si(001), and has no native oxide, interlayer, hydrogen or fixed charge. The insulator has just enough extra anions to take the electrons of the faces' cut bonds. The insulator was melted and quenched between the faces by the learned potential PET-MAD, with every mass set to 25 u, under restraints that keep the channel whole, its back bonds free of anions, the anions apart and the film unpolarised. Then r²SCAN relaxed it for up to about eight steps at one k-point, with the channel's inner planes held, and lined up the two sides by the potentials at their atoms. The insulator's edges are medians over 6 cells of the glass alone, which PET-MAD quenched and r²SCAN relaxed. They are from PBE0 with 1/ε∞ of exact exchange, in one snapshot of PET-MAD's zero-point and 300 K vibrations. The channel's edges are HSE06's at r²SCAN's lattice, with the valence edge raised as spin–orbit coupling raises r²SCAN's. The code is our DFT code, but for the channel's lattice and spin–orbit shift and the glass's ε∞, which are VASP's.", "check_against_measurements": {"summary": "This method failed its check, against internal photoemission from one group on 12 channels and photoemission from seven groups on silicon. Between channels, a change in the insulator's conduction edge over the channel's valence edge was 0.68 eV off (root mean square), where 0.5 was allowed and predicting no change gives 0.70. A change of insulator was 0.69 eV off for electrons, against 0.64, and 0.87 for holes, against 0.92. Without silica, both were about twice as far off as predicting no change. Against internal photoemission, the conduction edges of insulators other than silica lay 0.5 eV too low on silicon, on average, and 0.5 eV too high on germanium. Barriers for holes were 0.7 eV too high on average, and Al₂O₃'s and HfO₂'s on silicon 0.9 to 2.3 eV too high. Nine of the alloy channels weren't compared, SiGe among them. The channel's gap, which the barrier for electrons subtracts, is unchecked, as are the density, the permittivity and the bonds.", "properties": {}}, "caveats": ["The potential feels no long-range field, and it sets where the ions near the interface end up, and so the interface's dipole. Melting eight pairs again in r²SCAN moved their mean barriers by up to 0.7 eV, and the standard errors leave that out.", "A stack has a gap if r²SCAN gives it over 0.3 eV at its one k-point. The others are averaged in, and the mean is unsound if they are the majority.", "By our own rule, a cell is partly crystallised if its cations' strongest Bragg peak is over half a perfect crystal's. Glassy ones have 0.15 to 0.4 of it, and some lie between.", "The hybrid's gaps of these glasses can miss those of real films by about 2 eV either way. Silica's is 9.9 eV against a measured 8.9 (Afanas'ev and Stesmans, 2000)."], "this_stack": {"electron_barrier_ev": 2.713, "hole_barrier_ev": 4.524, "r2scan_gap_at_one_k_point_ev": 0.992}, "mean_of_all_stacks": {"electron_barrier_ev": 2.344, "hole_barrier_ev": 4.894, "percent_with_a_gap": 80.0}, "partly_crystallised": false, "strongest_bragg_peak_of_the_cations": 0.214, "mean_atom_of_the_channel_faces": {"bonds_to_insulator_anions": 2.0, "bonds_to_insulator_cations": 0.0, "bonds_along_the_face": 0.0, "share_with_under_four_bonds": 0.0}, "largest_force_left_ev_angstrom": 0.156, "quench_ps": 14.7, "structure_from_learned_potential": {"lattice_angstrom": [[10.88, 0.0, 0.0], [0.0, 10.88, 0.0], [0.0, 0.0, 30.451]], "sites_fractional": [["Si", 0.0365, 0.0211, 0.4464], ["Si", 0.2315, 0.239, 0.4486], ["Si", 0.0209, 0.5178, 0.4415], ["Si", 0.2288, 0.725, 0.4449], ["Si", 0.5395, 0.0139, 0.4509], ["Si", 0.7329, 0.2381, 0.4506], ["Si", 0.5289, 0.5215, 0.4436], ["Si", 0.7393, 0.7248, 0.4548], ["Si", 0.1268, 0.3714, 0.3995], ["Si", 0.3761, 0.1169, 0.4087], ["Si", 0.1341, 0.8766, 0.4012], ["Si", 0.3761, 0.622, 0.4014], ["Si", 0.6335, 0.3755, 0.4017], ["Si", 0.8806, 0.1285, 0.4065], ["Si", 0.6382, 0.8699, 0.4055], ["Si", 0.875, 0.6294, 0.4029], ["Si", 0.9975, 0.2488, 0.3574], ["Si", 0.2568, 0.0022, 0.3578], ["Si", 0.9992, 0.7546, 0.358], ["Si", 0.2529, 0.4982, 0.3564], ["Si", 0.4977, 0.2491, 0.3603], ["Si", 0.7556, 0.0009, 0.3596], ["Si", 0.5029, 0.7535, 0.3591], ["Si", 0.7537, 0.5027, 0.3572], ["Si", 0.125, 0.125, 0.3126], ["Si", 0.375, 0.375, 0.3126], ["Si", 0.125, 0.625, 0.3126], ["Si", 0.375, 0.875, 0.3126], ["Si", 0.625, 0.125, 0.3126], ["Si", 0.875, 0.375, 0.3126], ["Si", 0.625, 0.625, 0.3126], ["Si", 0.875, 0.875, 0.3126], ["Si", 0.0, 0.0, 0.268], ["Si", 0.25, 0.25, 0.268], ["Si", 0.0, 0.5, 0.268], ["Si", 0.25, 0.75, 0.268], ["Si", 0.5, 0.0, 0.268], ["Si", 0.75, 0.25, 0.268], ["Si", 0.5, 0.5, 0.268], ["Si", 0.75, 0.75, 0.268], ["Si", 0.125, 0.375, 0.2233], ["Si", 0.375, 0.125, 0.2233], ["Si", 0.125, 0.875, 0.2233], ["Si", 0.375, 0.625, 0.2233], ["Si", 0.625, 0.375, 0.2233], ["Si", 0.875, 0.125, 0.2233], ["Si", 0.625, 0.875, 0.2233], ["Si", 0.875, 0.625, 0.2233], ["Si", 0.0, 0.25, 0.1786], ["Si", 0.25, 0.0, 0.1786], ["Si", 0.0, 0.75, 0.1786], ["Si", 0.25, 0.5, 0.1786], ["Si", 0.5, 0.25, 0.1786], ["Si", 0.75, 0.0, 0.1786], ["Si", 0.5, 0.75, 0.1786], ["Si", 0.75, 0.5, 0.1786], ["Si", 0.125, 0.125, 0.134], ["Si", 0.375, 0.375, 0.134], ["Si", 0.125, 0.625, 0.134], ["Si", 0.375, 0.875, 0.134], ["Si", 0.625, 0.125, 0.134], ["Si", 0.875, 0.375, 0.134], ["Si", 0.625, 0.625, 0.134], ["Si", 0.875, 0.875, 0.134], ["Si", 0.0002, 0.0006, 0.0888], ["Si", 0.2462, 0.2568, 0.0886], ["Si", 0.9974, 0.501, 0.0863], ["Si", 0.2501, 0.7499, 0.0913], ["Si", 0.5068, 0.9969, 0.0909], ["Si", 0.754, 0.2461, 0.0913], ["Si", 0.4984, 0.5028, 0.0881], ["Si", 0.7524, 0.7471, 0.0871], ["Si", 0.1288, 0.3816, 0.0395], ["Si", 0.3832, 0.1302, 0.051], ["Si", 0.1251, 0.8703, 0.0466], ["Si", 0.373, 0.6344, 0.0442], ["Si", 0.6307, 0.3716, 0.0488], ["Si", 0.8777, 0.1279, 0.0441], ["Si", 0.6355, 0.8813, 0.0435], ["Si", 0.8669, 0.6208, 0.0383], ["Si", 0.9776, 0.2724, 0.9985], ["Si", 0.2709, 0.9926, 0.0107], ["Si", 0.0149, 0.7369, 0.9987], ["Si", 0.2318, 0.5374, 0.9962], ["Si", 0.5281, 0.2284, 0.0062], ["Si", 0.7395, 0.0252, 0.9965], ["Si", 0.4837, 0.7824, 0.003], ["Si", 0.755, 0.4631, 0.9956], ["O", 0.2184, 0.0655, 0.9686], ["O", 0.6405, 0.3032, 0.7258], ["Be", 0.7912, 0.7614, 0.5556], ["Si", 0.1671, 0.2291, 0.6733], ["Be", 0.3194, 0.695, 0.5262], ["Be", 0.6767, 0.6267, 0.7635], ["O", 0.6735, 0.5443, 0.7182], ["O", 0.0208, 0.0745, 0.5576], ["O", 0.9409, 0.7737, 0.8127], ["Be", 0.731, 0.3596, 0.5393], ["Si", 0.3568, 0.8206, 0.6115], ["O", 0.123, 0.3413, 0.6432], ["O", 0.4841, 0.4938, 0.5813], ["O", 0.4266, 0.8893, 0.9016], ["O", 0.7976, 0.9873, 0.9489], ["Be", 0.55, 0.9776, 0.8428], ["O", 0.232, 0.8992, 0.6105], ["O", 0.0279, 0.0133, 0.9118], ["O", 0.6366, 0.3099, 0.578], ["Be", 0.0974, 0.994, 0.8677], ["Be", 0.8539, 0.518, 0.7404], ["Be", 0.374, 0.2288, 0.9303], ["Si", 0.9939, 0.7512, 0.6994], ["Be", 0.7583, 0.2412, 0.8577], ["O", 0.6701, 0.4932, 0.8614], ["O", 0.6841, 0.9574, 0.6586], ["Be", 0.4656, 0.4856, 0.7886], ["O", 0.5456, 0.6231, 0.7896], ["O", 0.9225, 0.7742, 0.6523], ["Be", 0.5757, 0.3727, 0.9299], ["O", 0.5352, 0.371, 0.8077], ["O", 0.4252, 0.1028, 0.9173], ["Be", 0.8799, 0.7427, 0.86], ["O", 0.4732, 0.2951, 0.9613], ["Be", 0.965, 0.2633, 0.7422], ["O", 0.2371, 0.5276, 0.6052], ["Be", 0.5612, 0.1382, 0.8938], ["O", 0.2884, 0.3198, 0.4872], ["Be", 0.2504, 0.6575, 0.6939], ["Be", 0.6089, 0.9277, 0.6108], ["O", 0.7937, 0.0193, 0.5217], ["O", 0.7617, 0.2786, 0.4989], ["O", 0.8234, 0.6478, 0.5871], ["O", 0.7967, 0.9726, 0.8004], ["O", 0.2905, 0.7771, 0.4891], ["O", 0.3496, 0.5125, 0.8178], ["Be", 0.087, 0.1437, 0.8159], ["O", 0.7934, 0.5398, 0.7888], ["Be", 0.0277, 0.0808, 0.6103], ["O", 0.6308, 0.0226, 0.8806], ["Be", 0.9189, 0.9095, 0.9275], ["O", 0.8873, 0.3835, 0.7283], ["O", 0.8722, 0.3718, 0.9851], ["O", 0.2192, 0.3868, 0.7618], ["O", 0.7329, 0.7611, 0.7613], ["O", 0.8363, 0.1406, 0.8816], ["Si", 0.3628, 0.8354, 0.7016], ["O", 0.4737, 0.9046, 0.6193], ["Be", 0.7851, 0.0621, 0.6483], ["O", 0.6231, 0.1361, 0.4516], ["O", 0.3063, 0.2603, 0.6927], ["Be", 0.2209, 0.9822, 0.65], ["O", 0.8619, 0.3632, 0.847], ["O", 0.8427, 0.1656, 0.7383], ["O", 0.4478, 0.182, 0.7626], ["Si", 0.9293, 0.9683, 0.5345], ["Be", 0.0526, 0.9134, 0.7762], ["Si", 0.1436, 0.4892, 0.6451], ["O", 0.4448, 0.4536, 0.7324], ["O", 0.7242, 0.1895, 0.6472], ["O", 0.5288, 0.7301, 0.9569], ["O", 0.3566, 0.7688, 0.8193], ["Be", 0.7833, 0.2944, 0.7256], ["Be", 0.363, 0.0037, 0.8758], ["O", 0.9155, 0.8584, 0.5697], ["O", 0.1343, 0.7345, 0.6915], ["O", 0.5778, 0.8604, 0.8147], ["Be", 0.4223, 0.9731, 0.9407], ["O", 0.2881, 0.3084, 0.9032], ["O", 0.2815, 0.9577, 0.6952], ["O", 0.9562, 0.4426, 0.4811], ["O", 0.121, 0.6355, 0.9875], ["Be", 0.0788, 0.1737, 0.5243], ["Be", 0.9008, 0.9274, 0.8309], ["O", 0.4301, 0.0507, 0.8338], ["O", 0.9971, 0.9386, 0.4888], ["O", 0.0264, 0.003, 0.82], ["O", 0.625, 0.1233, 0.9864], ["Be", 0.3496, 0.4378, 0.9139], ["O", 0.2933, 0.5502, 0.5288], ["Be", 0.5656, 0.2573, 0.7806], ["Be", 0.7924, 0.5322, 0.5628], ["Be", 0.0692, 0.7204, 0.8024], ["Be", 0.1795, 0.5348, 0.5587], ["Si", 0.2138, 0.4781, 0.8045], ["O", 0.7873, 0.7583, 0.5027], ["O", 0.3532, 0.7393, 0.6591], ["Si", 0.8062, 0.5044, 0.8407], ["O", 0.6731, 0.8509, 0.5699], ["O", 0.2297, 0.9588, 0.8649], ["O", 0.6669, 0.4642, 0.9533], ["Be", 0.2629, 0.72, 0.7806], ["O", 0.5167, 0.1224, 0.6846], ["O", 0.5598, 0.3778, 0.658], ["O", 0.088, 0.2164, 0.7179], ["Be", 0.6675, 0.1901, 0.5987], ["O", 0.6576, 0.0111, 0.7441], ["Be", 0.5594, 0.3978, 0.6058], ["Si", 0.5019, 0.7314, 0.8221], ["O", 0.9138, 0.0216, 0.6329], ["O", 0.0499, 0.542, 0.5497], ["Be", 0.1753, 0.3065, 0.8743], ["Be", 0.6118, 0.2378, 0.6739], ["O", 0.5512, 0.9675, 0.5028], ["Si", 0.5851, 0.9916, 0.6968], ["O", 0.3256, 0.7245, 0.7356], ["O", 0.07, 0.2094, 0.8669], ["Be", 0.873, 0.7564, 0.7626], ["O", 0.1246, 0.1358, 0.4737], ["Be", 0.411, 0.1788, 0.7145], ["Be", 0.0006, 0.3248, 0.8346], ["O", 0.4797, 0.4696, 0.4916], ["Be", 0.1583, 0.2528, 0.7642], ["Si", 0.5768, 0.438, 0.7075], ["Be", 0.7663, 0.0186, 0.8957], ["Be", 0.9664, 0.1558, 0.9004], ["Be", 0.3648, 0.5658, 0.5822], ["O", 0.9712, 0.8643, 0.7367], ["Si", 0.9858, 0.418, 0.5333], ["O", 0.8622, 0.405, 0.5626], ["O", 0.5315, 0.6896, 0.8732], ["O", 0.146, 0.1073, 0.6417], ["O", 0.1523, 0.6127, 0.7927], ["Be", 0.4917, 0.7717, 0.9118], ["O", 0.3681, 0.7163, 0.5734], ["O", 0.6864, 0.503, 0.5331], ["O", 0.1236, 0.6207, 0.4569], ["Be", 0.9233, 0.6455, 0.6224], ["O", 0.6281, 0.0633, 0.5815], ["O", 0.9244, 0.6465, 0.7301], ["O", 0.0735, 0.3013, 0.5387], ["Be", 0.3054, 0.4106, 0.7182], ["O", 0.1619, 0.8314, 0.7923], ["O", 0.1297, 0.4132, 0.8429], ["O", 0.6201, 0.6331, 0.4573], ["O", 0.3911, 0.9101, 0.9873], ["O", 0.69, 0.1914, 0.8054], ["Be", 0.5689, 0.3829, 0.856], ["O", 0.0166, 0.2037, 0.9523], ["O", 0.9667, 0.8074, 0.9568], ["O", 0.2944, 0.5093, 0.9505], ["Be", 0.9143, 0.8829, 0.6202], ["Be", 0.343, 0.4391, 0.5014], ["O", 0.6204, 0.2693, 0.8874], ["O", 0.0151, 0.5571, 0.6431], ["Be", 0.6858, 0.8801, 0.7796], ["Si", 0.7567, 0.094, 0.7732], ["O", 0.8739, 0.609, 0.8691], ["O", 0.2342, 0.5134, 0.6884], ["O", 0.4842, 0.453, 0.8978], ["Be", 0.362, 0.1282, 0.7978], ["O", 0.2212, 0.1512, 0.7951], ["Be", 0.097, 0.0864, 0.9479], ["Si", 0.6594, 0.975, 0.5395], ["O", 0.5011, 0.8783, 0.7124], ["Be", 0.5521, 0.4967, 0.5359], ["Be", 0.2583, 0.8694, 0.8285], ["O", 0.8584, 0.8789, 0.8785], ["Be", 0.5735, 0.5606, 0.8878], ["O", 0.0205, 0.2547, 0.7902]]}, "structure_after_r2scan": {"lattice_angstrom": [[10.88, 0.0, 0.0], [0.0, 10.88, 0.0], [0.0, 0.0, 30.451]], "sites_fractional": [["Si", 0.0344, 0.0212, 0.4455], ["Si", 0.2302, 0.2363, 0.4474], ["Si", 0.0186, 0.5152, 0.4398], ["Si", 0.2264, 0.7228, 0.4439], ["Si", 0.5389, 0.014, 0.4485], ["Si", 0.7308, 0.2395, 0.4488], ["Si", 0.5262, 0.5243, 0.4427], ["Si", 0.7388, 0.7248, 0.4528], ["Si", 0.1265, 0.3697, 0.3991], ["Si", 0.3743, 0.1152, 0.408], ["Si", 0.1329, 0.8766, 0.401], ["Si", 0.3742, 0.6229, 0.4006], ["Si", 0.6306, 0.3774, 0.4014], ["Si", 0.8796, 0.1291, 0.4063], ["Si", 0.6376, 0.8695, 0.4045], ["Si", 0.8738, 0.6278, 0.4021], ["Si", 0.9974, 0.2479, 0.3568], ["Si", 0.2555, 0.0014, 0.3572], ["Si", 0.9985, 0.7536, 0.3576], ["Si", 0.2521, 0.4975, 0.356], ["Si", 0.4969, 0.2486, 0.3598], ["Si", 0.7553, 0.0011, 0.3591], ["Si", 0.5028, 0.7528, 0.3583], ["Si", 0.7523, 0.5021, 0.3565], ["Si", 0.125, 0.125, 0.3126], ["Si", 0.375, 0.375, 0.3126], ["Si", 0.125, 0.625, 0.3126], ["Si", 0.375, 0.875, 0.3126], ["Si", 0.625, 0.125, 0.3126], ["Si", 0.875, 0.375, 0.3126], ["Si", 0.625, 0.625, 0.3126], ["Si", 0.875, 0.875, 0.3126], ["Si", 0.0, 0.0, 0.268], ["Si", 0.25, 0.25, 0.268], ["Si", 0.0, 0.5, 0.268], ["Si", 0.25, 0.75, 0.268], ["Si", 0.5, 0.0, 0.268], ["Si", 0.75, 0.25, 0.268], ["Si", 0.5, 0.5, 0.268], ["Si", 0.75, 0.75, 0.268], ["Si", 0.125, 0.375, 0.2233], ["Si", 0.375, 0.125, 0.2233], ["Si", 0.125, 0.875, 0.2233], ["Si", 0.375, 0.625, 0.2233], ["Si", 0.625, 0.375, 0.2233], ["Si", 0.875, 0.125, 0.2233], ["Si", 0.625, 0.875, 0.2233], ["Si", 0.875, 0.625, 0.2233], ["Si", 0.0, 0.25, 0.1786], ["Si", 0.25, 0.0, 0.1786], ["Si", 0.0, 0.75, 0.1786], ["Si", 0.25, 0.5, 0.1786], ["Si", 0.5, 0.25, 0.1786], ["Si", 0.75, 0.0, 0.1786], ["Si", 0.5, 0.75, 0.1786], ["Si", 0.75, 0.5, 0.1786], ["Si", 0.125, 0.125, 0.134], ["Si", 0.375, 0.375, 0.134], ["Si", 0.125, 0.625, 0.134], ["Si", 0.375, 0.875, 0.134], ["Si", 0.625, 0.125, 0.134], ["Si", 0.875, 0.375, 0.134], ["Si", 0.625, 0.625, 0.134], ["Si", 0.875, 0.875, 0.134], ["Si", 0.9998, 0.0015, 0.0881], ["Si", 0.2431, 0.2574, 0.0885], ["Si", 0.9943, 0.5001, 0.0858], ["Si", 0.2467, 0.7536, 0.0903], ["Si", 0.5057, 0.9965, 0.0918], ["Si", 0.7499, 0.2495, 0.0908], ["Si", 0.4961, 0.5038, 0.0881], ["Si", 0.7515, 0.746, 0.0872], ["Si", 0.1215, 0.3786, 0.0381], ["Si", 0.3782, 0.1256, 0.0522], ["Si", 0.1214, 0.8727, 0.0431], ["Si", 0.3664, 0.6317, 0.044], ["Si", 0.6227, 0.3706, 0.0468], ["Si", 0.8719, 0.1279, 0.0441], ["Si", 0.6295, 0.8781, 0.0442], ["Si", 0.8613, 0.6176, 0.0373], ["Si", 0.9636, 0.2735, 0.9973], ["Si", 0.2707, 0.9962, 0.0075], ["Si", 0.0114, 0.7297, 0.9977], ["Si", 0.2271, 0.533, 0.9958], ["Si", 0.5209, 0.2194, 0.0068], ["Si", 0.7327, 0.0218, 0.9984], ["Si", 0.4772, 0.7794, 0.0038], ["Si", 0.7425, 0.4625, 0.9923], ["O", 0.2254, 0.0877, 0.9663], ["O", 0.6329, 0.293, 0.7245], ["Be", 0.79, 0.7595, 0.5536], ["Si", 0.1574, 0.2181, 0.6746], ["Be", 0.3068, 0.6862, 0.5263], ["Be", 0.6672, 0.6116, 0.7639], ["O", 0.6577, 0.5358, 0.7179], ["O", 0.0184, 0.0753, 0.557], ["O", 0.9421, 0.7553, 0.8111], ["Be", 0.7228, 0.3576, 0.5388], ["Si", 0.3492, 0.8123, 0.6111], ["O", 0.1086, 0.3313, 0.6459], ["O", 0.4745, 0.4868, 0.5806], ["O", 0.4368, 0.8758, 0.897], ["O", 0.7912, 0.9804, 0.9506], ["Be", 0.5282, 0.9434, 0.8521], ["O", 0.2267, 0.8946, 0.61], ["O", 0.0243, 0.0048, 0.9155], ["O", 0.6302, 0.3064, 0.5779], ["Be", 0.0886, 0.9701, 0.8716], ["Be", 0.8546, 0.5042, 0.742], ["Be", 0.3414, 0.1987, 0.9364], ["Si", 0.9839, 0.7438, 0.7004], ["Be", 0.7465, 0.2236, 0.8556], ["O", 0.6609, 0.4774, 0.8612], ["O", 0.6782, 0.9505, 0.6571], ["Be", 0.4572, 0.4687, 0.7896], ["O", 0.5376, 0.6043, 0.7909], ["O", 0.9164, 0.7691, 0.6522], ["Be", 0.5607, 0.3521, 0.9302], ["O", 0.5246, 0.3531, 0.8083], ["O", 0.4144, 0.0879, 0.9151], ["Be", 0.8731, 0.7411, 0.8574], ["O", 0.459, 0.2763, 0.9612], ["Be", 0.9566, 0.2469, 0.7433], ["O", 0.2266, 0.5096, 0.6048], ["Be", 0.5509, 0.127, 0.8944], ["O", 0.2888, 0.3146, 0.4864], ["Be", 0.2394, 0.6496, 0.6949], ["Be", 0.6039, 0.9213, 0.609], ["O", 0.7932, 0.0196, 0.5212], ["O", 0.7525, 0.2773, 0.4982], ["O", 0.8194, 0.6465, 0.5858], ["O", 0.7882, 0.9652, 0.8019], ["O", 0.2861, 0.7704, 0.4892], ["O", 0.3419, 0.4935, 0.8188], ["Be", 0.0801, 0.1284, 0.8187], ["O", 0.786, 0.5225, 0.7884], ["Be", 0.0217, 0.0777, 0.6098], ["O", 0.6207, 0.0105, 0.883], ["Be", 0.9106, 0.9, 0.9295], ["O", 0.8829, 0.37, 0.7287], ["O", 0.8589, 0.3707, 0.9801], ["O", 0.2088, 0.3703, 0.7619], ["O", 0.7253, 0.7463, 0.7648], ["O", 0.8343, 0.1102, 0.8748], ["Si", 0.3565, 0.8273, 0.7017], ["O", 0.4699, 0.8918, 0.6166], ["Be", 0.7786, 0.0563, 0.6481], ["O", 0.6222, 0.1363, 0.4478], ["O", 0.2974, 0.2484, 0.6928], ["Be", 0.2158, 0.9761, 0.6498], ["O", 0.8539, 0.3508, 0.8477], ["O", 0.8333, 0.1537, 0.7381], ["O", 0.4378, 0.1644, 0.7623], ["Si", 0.9284, 0.9675, 0.5339], ["Be", 0.0187, 0.8809, 0.7872], ["Si", 0.1336, 0.4788, 0.6457], ["O", 0.4336, 0.4383, 0.7329], ["O", 0.7167, 0.1834, 0.6466], ["O", 0.5268, 0.7264, 0.9582], ["O", 0.3498, 0.7479, 0.8209], ["Be", 0.7753, 0.2845, 0.726], ["Be", 0.3496, 0.9936, 0.8756], ["O", 0.916, 0.8564, 0.5689], ["O", 0.1242, 0.7267, 0.692], ["O", 0.573, 0.8361, 0.8206], ["Be", 0.4304, 0.9586, 0.9373], ["O", 0.2712, 0.2918, 0.9069], ["O", 0.2796, 0.9525, 0.6944], ["O", 0.9489, 0.4432, 0.4794], ["O", 0.1179, 0.6309, 0.9841], ["Be", 0.0765, 0.1747, 0.5236], ["Be", 0.8734, 0.9854, 0.8436], ["O", 0.4179, 0.0268, 0.8329], ["O", 0.9959, 0.9383, 0.4881], ["O", 0.0152, 0.9922, 0.826], ["O", 0.6197, 0.1185, 0.9852], ["Be", 0.3438, 0.4152, 0.917], ["O", 0.2821, 0.5412, 0.5286], ["Be", 0.5525, 0.2394, 0.7818], ["Be", 0.7853, 0.5305, 0.5622], ["Be", 0.0677, 0.6988, 0.8034], ["Be", 0.1688, 0.522, 0.5584], ["Si", 0.2068, 0.4616, 0.8046], ["O", 0.7887, 0.7564, 0.5008], ["O", 0.3436, 0.7326, 0.6588], ["Si", 0.7965, 0.4929, 0.8412], ["O", 0.6724, 0.8493, 0.5679], ["O", 0.221, 0.9347, 0.8689], ["O", 0.6501, 0.4646, 0.949], ["Be", 0.2571, 0.7075, 0.781], ["O", 0.5089, 0.1118, 0.6835], ["O", 0.5475, 0.3683, 0.6576], ["O", 0.08, 0.2001, 0.7192], ["Be", 0.6616, 0.186, 0.5982], ["O", 0.6494, 0.0018, 0.7427], ["Be", 0.5499, 0.3917, 0.6057], ["Si", 0.4944, 0.7064, 0.8259], ["O", 0.9071, 0.0176, 0.6317], ["O", 0.0408, 0.5432, 0.5482], ["Be", 0.1628, 0.2972, 0.8765], ["Be", 0.6033, 0.2287, 0.6736], ["O", 0.5524, 0.9688, 0.5005], ["Si", 0.5789, 0.9813, 0.6958], ["O", 0.3176, 0.7176, 0.7357], ["O", 0.0585, 0.2006, 0.8683], ["Be", 0.8654, 0.7407, 0.7633], ["O", 0.1215, 0.1361, 0.4725], ["Be", 0.4011, 0.163, 0.714], ["Be", 0.9912, 0.3113, 0.8353], ["O", 0.473, 0.4746, 0.4908], ["Be", 0.1496, 0.2356, 0.7658], ["Si", 0.5652, 0.4269, 0.7075], ["Be", 0.7513, 0.9967, 0.8998], ["Be", 0.9592, 0.1428, 0.9012], ["Be", 0.3527, 0.5552, 0.5821], ["O", 0.9563, 0.851, 0.7386], ["Si", 0.9779, 0.4187, 0.5316], ["O", 0.8549, 0.4031, 0.5611], ["O", 0.522, 0.6613, 0.8767], ["O", 0.1388, 0.0991, 0.6416], ["O", 0.1498, 0.5953, 0.7901], ["Be", 0.4886, 0.7532, 0.9123], ["O", 0.3534, 0.7056, 0.5739], ["O", 0.6779, 0.5015, 0.5333], ["O", 0.121, 0.6182, 0.4553], ["Be", 0.9174, 0.6414, 0.6219], ["O", 0.6224, 0.0598, 0.5804], ["O", 0.9145, 0.6334, 0.7289], ["O", 0.0689, 0.3036, 0.5368], ["Be", 0.2953, 0.3981, 0.7187], ["O", 0.1535, 0.8157, 0.7955], ["O", 0.1196, 0.4009, 0.843], ["O", 0.6184, 0.6346, 0.4563], ["O", 0.3855, 0.9071, 0.9834], ["O", 0.681, 0.1801, 0.8047], ["Be", 0.5592, 0.3699, 0.8564], ["O", 0.0027, 0.1993, 0.9516], ["O", 0.9582, 0.7926, 0.9548], ["O", 0.2929, 0.501, 0.9506], ["Be", 0.9096, 0.8779, 0.6196], ["Be", 0.3381, 0.4363, 0.5003], ["O", 0.6181, 0.2526, 0.8873], ["O", 0.0069, 0.5491, 0.6417], ["Be", 0.6825, 0.8599, 0.7877], ["Si", 0.7451, 0.081, 0.7721], ["O", 0.8588, 0.6052, 0.8674], ["O", 0.2248, 0.5047, 0.6888], ["O", 0.4751, 0.429, 0.8974], ["Be", 0.3531, 0.1092, 0.7981], ["O", 0.2131, 0.1374, 0.7975], ["Be", 0.0937, 0.0892, 0.949], ["Si", 0.6582, 0.9744, 0.538], ["O", 0.4968, 0.866, 0.7104], ["Be", 0.5437, 0.4967, 0.5357], ["Be", 0.2516, 0.8491, 0.8309], ["O", 0.8482, 0.8748, 0.8795], ["Be", 0.5776, 0.5358, 0.897], ["O", 0.0106, 0.2373, 0.7914]]}, "definitions": "The barrier for holes is the channel's valence edge less the insulator's, and that for electrons is the insulator's conduction edge less the channel's. By our own rule, the glass's valence edge passes over one filled level for every 20 anions, which in oxides usually puts it 0.2 to 0.7 eV under the highest, and with nitrogen can put it further. Its conduction edge passes over up to as many empty levels that are spread over fewer than ten atoms.", "run_times": ["r²SCAN and HSE06 on the channel's crystal in our DFT code (8 atoms): 26 s on 16 vCPUs (Intel Xeon).", "melt, quench and vibrations of the glass with PET-MAD, 6 runs (143 atoms): 2,353 to 3,556 s each on 4 vCPUs (AMD EPYC).", "r²SCAN relaxation of the glass in our DFT code, 6 runs (143 atoms): 131 to 321 s each on 16 vCPUs (AMD EPYC, Intel Xeon).", "levels of the glass in our DFT code, once with HSE06 and twice with dielectric-dependent PBE0, 6 runs (143 atoms): 154 to 404 s each on 16 vCPUs (AMD EPYC, Intel Xeon).", "melt and quench of the insulator on the channel with PET-MAD, 10 runs (258 atoms): 730 to 1,785 s each on 16 vCPUs (AMD EPYC, Intel Xeon).", "r²SCAN relaxation of the stack in our DFT code, 10 runs (258 atoms): 112 to 504 s each on 16 vCPUs (AMD EPYC, Intel Xeon)."]}